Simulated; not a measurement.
{"formula": "Zr2TiNiIr2Al3", "space_group": "Amm2", "property": "electric field gradients and quadrupole couplings", "method": {"name": "r²SCAN", "program": "our DFT code", "known_error": "These runs use's own PAW data, which differ from the ground state's."}, "notes": ["The gradients are for atoms at rest. Vzz is the tensor's principal value of largest size. A coupling is the size of eQVzz/h, for the isotope's tabulated quadrupole moment Q (Stone, IAEA, INDC(NDS)-0833, 2021). A site's number counts its element's sites in the structure's order.", "Spin–orbit coupling is left out, which can move the gradients at and beside Ir. In our tests it moved some heavy elements' by next to nothing, and Bi's in Bi₂Se₃ by over half."], "caution": "Some of these results are doubtful; see the notes after them.", "structure": {"cell": {"a": 3.223, "b": 12.433, "c": 7.244}, "sites": [["Zr", "4d", 0, 0.1991, 0], ["Ti", "2a", 0, 0, 0.4065], ["Ni", "2a", 0, 0, 0.8034], ["Ir", "4e", 0.5, 0.1608, 0.3059], ["Al", "2b", 0.5, 0, 0.0618], ["Al", "4e", 0.5, 0.1234, 0.67]], "relaxed_in": "r²SCAN", "starting_structure": "a calculated one from the Open Quantum Materials Database"}, "values": {"sites": {"Zr": {"Vzz_1e21_V_per_m2": 6.45, "asymmetry": 0.32, "isotope": "91Zr", "quadrupole_coupling_size_MHz": 27.5, "highest_NQR_line_MHz": 8.08}, "Ti": {"Vzz_1e21_V_per_m2": 3.71, "asymmetry": 0.22, "isotope": "49Ti", "quadrupole_coupling_size_MHz": 22.1, "highest_NQR_line_MHz": 4.72}, "Ni": {"Vzz_1e21_V_per_m2": 3.24, "asymmetry": 0.08, "isotope": "61Ni", "quadrupole_coupling_size_MHz": 12.7, "highest_NQR_line_MHz": 6.36}, "Ir": {"Vzz_1e21_V_per_m2": 42.0, "asymmetry": 0.2, "Vzz_axis": "along a", "isotope": "191Ir", "quadrupole_coupling_size_MHz": 829, "highest_NQR_line_MHz": 417}, "Al1": {"Vzz_1e21_V_per_m2": 1.58, "asymmetry": 0.66, "isotope": "27Al", "quadrupole_coupling_size_MHz": 5.61, "highest_NQR_line_MHz": 1.57}, "Al2": {"Vzz_1e21_V_per_m2": -1.12, "asymmetry": 0.8, "isotope": "27Al", "quadrupole_coupling_size_MHz": 3.98, "highest_NQR_line_MHz": 1.09}}}, "ground_state": {"method": "r²SCAN", "program": "our DFT code", "energy_above_hull_meV_per_atom": 54, "magnetic_order": "none"}, "notes_on_the_results": {"notes": ["By Löwdin's projections in our DFT code, Ir's d orbitals hold 7.99 electrons, and dxy + dx²−y² − (dxz + dyz)/2 − dz² is +0.10, with z along the axis of Vzz. These counts move charge from anions to cations, so they compare only between sites with like neighbours, and to about 0.03 electron. A positive imbalance makes Vzz more positive, but uneven p orbitals, which aren't counted, often outweigh it.", "The gradient at Ir is less sure than the known error says.", "The gradient at Ni is less sure than the known error says. In our repeats of gradients over 0.3 × 10²¹ V/m² that passed our other checks, our DFT code's and VASP's sizes differed by over a quarter at 17 of 48 sites of Ni, against 4% of the sites of most other elements.", "At Zr, Ti, Ni, Al1 and Al2, a coarser mesh of k-points may change the gradient by up to a quarter, or by 0.04 × 10²¹ V/m² where it is small."]}, "run_times": {"this_property": ["Our DFT code, r²SCAN single point with electric field gradients (9 atoms, 3,024 k-points): 2.5 min on 4 vCPUs (Intel Xeon).", "Our DFT code, r²SCAN single point with electric field gradients on a coarser k-mesh as a check (9 atoms, 1,344 k-points): 37 s on 4 vCPUs (Intel Xeon).", "Our DFT code, r²SCAN single point (9 atoms, 600 k-points): 41 s on 4 vCPUs (AMD EPYC).", "Together these used 15 vCPU-minutes."]}}